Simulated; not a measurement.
{"formula": "YMn2Se4", "space_group": "Cmcm", "property": "electric field gradients and quadrupole couplings", "method": {"name": "r²SCAN", "program": "dft", "known_error": "In our tests on 74 crystals, none a known magnet or with a U, 83 quadrupole couplings lay typically 10% from the measured ones, but small ones can be far off, and in four salts with nearly degenerate d orbitals Fe's Mössbauer splittings were mostly 1.6 to 3 times too large."}, "notes": ["The gradients are for atoms at rest. Vzz is the tensor's principal value of largest size. A coupling is the size of eQVzz/h, for the isotope's tabulated quadrupole moment Q (Stone, IAEA, INDC(NDS)-0833, 2021). A site's number counts its element's sites in the structure's order.", "The gradients are those of the magnetic state, whose order, uneven filling of the orbitals or slight distortion can give a site a gradient or an asymmetry that the structure's symmetry forbids. Where it makes a site's atoms differ, the largest is given. An NQR line leaves out the hyperfine field of that order, which would split it.", "The remaining notes are on the crystal's structure and ground state.", "Without a U, r²SCAN can turn an insulating sulfide or selenide with moments into a metal, as r²SCAN did GaV₄S₈ in our tests, though most such metals had no gap in HSE06 either.", "r²SCAN can give a metal moments that are too large, or that the real one lacks, and can choose the wrong order."], "caution": "Some of these results are doubtful; see the notes after them.", "values": {"sites": {"Y": {"Vzz_1e21_V_per_m2": 6.7, "asymmetry": 0.77}, "Mn": {"Vzz_1e21_V_per_m2": -3.4, "asymmetry": 0.11, "Vzz_axis": "towards a neighbouring Se", "isotope": "55Mn", "quadrupole_coupling_size_MHz": 27.1, "highest_NQR_line_MHz": 8.12}, "Se1": {"Vzz_1e21_V_per_m2": -14.0, "asymmetry": 0.5}, "Se2": {"Vzz_1e21_V_per_m2": 12.6, "asymmetry": 0.69}, "Se3": {"Vzz_1e21_V_per_m2": 2.24, "asymmetry": 0.52}}}, "structure": {"cell": {"a": 3.865, "b": 12.644, "c": 12.604}, "sites": [["Y", "4c", 0, 0.1122, 0.25], ["Mn", "8f", 0, 0.3674, 0.066], ["Se", "4a", 0, 0, 0], ["Se", "4c", 0, 0.4483, 0.25], ["Se", "8f", 0, 0.2769, 0.6148]], "relaxed_in": "r²SCAN", "starting_structure": "a calculated one from the Alexandria database"}, "ground_state": {"method": "r²SCAN", "program": "dft", "energy_above_hull_meV_per_atom": 34, "magnetic_order": "ferromagnetic"}, "notes_on_the_results": {"notes": ["Among the atoms of Mn, Vzz lies along 2 different directions.", "By Löwdin's projections, Mn's d orbitals hold 5.33 electrons, and dxy + dx²−y² − (dxz + dyz)/2 − dz² is −0.01, with z along the axis of Vzz. These counts move charge from anions to cations, so they compare only between sites with like neighbours, and to about 0.03 electron. A positive imbalance makes Vzz more positive, but uneven p orbitals, which aren't counted, often outweigh it.", "At Y, Se1, Se2 and Se3, a coarser mesh of k-points may change the gradient by up to a quarter, or by 0.04 × 10²¹ V/m² where it is small."]}, "run_times": {"this_property": ["r²SCAN single point with electric field gradients, 2 runs (14 atoms, spin-polarised): 53 s (324 k-points) and 87 s (640 k-points) on 16 vCPUs (AMD EPYC).", "r²SCAN single point (14 atoms, 324 k-points, spin-polarised): 62 s on 16 vCPUs (AMD EPYC).", "Together these used 54 vCPU-minutes."]}}